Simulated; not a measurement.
{"formula": "La6MnTe2", "space_group": "P-62m", "property": "magnetic ground state among collinear orders", "method": {"name": "r²SCAN+rVV10", "program": "dft", "known_error": "On metals of V to Ni other than oxides and halides in our tests, it told rightly whether a magnet has a net moment or is an antiferromagnet in 82 of 96, made strong magnets' net moments 14% too large on average, and gave moments to 13 of 22 that have no magnetic order. Its competing phases and elements may have used any of our builds. Put on one zero, their energies agreed within 0.13 meV per atom in nine of ten, but about one magnetic run in fifty ended in another state."}, "notes": ["The moments are spins alone, and a site's is that within a sphere whose radius is about 0.4 of its atom's shortest bond.", "A label such as La1 counts that element's sites, in the structure's order.", "The values with spin–orbit coupling rest on a further run, with no atom moved and the spins started along c. All the others leave it out.", "Moments that are too large can reverse the polarisation's sign, as they do in iron.", "In our tests, without rVV10, r²SCAN made most magnetic metals' net moments too large, a few by over half. A weak moment can be several times too large, and even a large one may not be real."], "caution": "Some of these results are doubtful; see the notes after them.", "values": {"magnetic_order": "ferrimagnetic", "kind_of_order_is_decided_in_this_method": true, "net_moment_μB_per_formula_unit": 0.36, "magnetisation_T": 0.015, "site_moments_μB": {"La1": -0.22, "La2": -0.25, "Mn": 3.98}, "spin_polarisation_at_fermi_level_percent": -3, "with_spin_orbit": {"sizes_of_spin_moments_μB": {"La": 0.22, "Mn": 3.97}, "net_spin_moment_μB_per_formula_unit": 0.58}, "without_it_on_the_same_k_points": {"sizes_of_spin_moments_μB": {"La": 0.22, "Mn": 3.98}, "net_spin_moment_μB_per_formula_unit": 0.57}, "list_of_orders": [{"order": "parallel spins on Mn", "energy_meV_per_magnetic_atom": 0}, {"order": "spins opposed in none of the Mn–Mn pairs at 4.32 Å and 2/3 at 8.75 Å", "energy_meV_per_magnetic_atom": 14.5}, {"order": "spins opposed in all of the Mn–Mn pairs at 4.32 Å and 2/3 at 8.75 Å", "energy_meV_per_magnetic_atom": 36}, {"order": "spins opposed in half of the Mn–Mn pairs at 4.32 Å and 2/3 at 8.75 Å", "energy_meV_per_magnetic_atom": 42}]}, "structure": {"cell": {"a": 8.753, "c": 4.321}, "sites": [["La", "3f", 0.4154, 0, 0], ["La", "3g", 0.753, 0, 0.5], ["Mn", "1a", 0, 0, 0], ["Te", "2d", "1/3", "2/3", 0.5]], "relaxed_in": "r²SCAN+rVV10", "starting_structure": "a calculated one from the Alexandria database"}, "ground_state": {"method": "r²SCAN+rVV10", "program": "dft", "energy_above_hull_meV_per_atom": 41}, "notes_on_the_results": {"notes": ["By their coarse meshes of k-points, the list's energies can be several meV off.", "The polarisation is averaged over about 0.1 eV, and is negative since it favours the minority spin.", "The pairs that Te bridges at over 140° are La–Te–La at 6.37 Å (141°), all parallel. The sites' moments are largely cancelled by an opposed spin that is spread over the other atoms and between them.", "This is the lowest state found from five collinear starts. The list's distances and energies, per Mn, are from rougher runs with fewer k-points, on the structure relaxed from parallel spins. With the two compared states relaxed and with the full k-points, the best other state whose large spins aren't parallel lies 13.3 meV per Mn higher. The list leaves out further states, from +68 up."]}}